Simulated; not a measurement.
{"material": "amorphous B₅₅Ge₂₃P₂₂ oxide", "family": "silicate glasses and oxynitrides", "design": {"base": "B", "second": "Ge", "second_percent": 23, "third": "P", "third_percent": 22, "fourth": null, "fourth_percent": 0, "nitrogen": 0}, "nominal_atomic_percent": {"B": 19.4, "Ge": 8.11, "O": 64.73, "P": 7.76}, "method": "The learned potential PET-MAD-S 1.6 cooled 6 melts of about 101 atoms (starting temperature 3000 to 4200 K) at 84 to 120 K/ps, with its pressure corrected to DFT's, to 45% of their starting temperature, and then to 300 K in a few ps. r²SCAN+rVV10 then relaxed each glass's atoms and volume at 0 K. Springs kept the hot anions from pairing. So fast a quench leaves more disorder than a real glass has, and the composition may really crystallise or unmix. VASP then calculated the cells in r²SCAN+rVV10 at one k-point, without spin. A cell counts as relaxed if no force is over 0.15 eV/Å. A learned potential proposes how the ions follow a strain or a field, and directions in which it slides are pinned. That can leave one cell's modulus a fifth too high. The moduli are Voigt's averages, an upper bound. Neighbours are counted within 1.32 times the cation's usual distance to its three nearest anions, and their means are over the cations. The mean bond length averages each kind of bond's median. The formation energy is from the elements' crystals and molecules, whose runs had their own cutoff and k-meshes, with no correction. The electrons' responses are plain r²SCAN's. The spectrum is of independent electrons on a finer mesh, with the empty bands raised by HSE06's shift. Tauc's line is fitted where α is 30,000 to 200,000 per cm, and no gap is given where it ends well below the cells' lowest transitions. The index is at 633 nm, from ε∞ in a finite field, with that spectrum's dispersion.", "check_against_measurements": {"summary": "Against measurements on dense films and bulk glasses of oxides and oxynitrides, this method's mean error, and its root-mean-square error in a change, were: density 1% low and 5% (45 cases); Young's modulus 18% low and 21% (29 cases); index 1% high and 3% (34 cases); dielectric constant κ 3% low and 37% (76 cases); Tauc gap 13% low and 23% (31 cases, and 1 with no value). Over amorphous materials of all sorts, they were 1% high and 2% for 50 bond lengths, and 1% high and 13% for 53 coordination numbers. No formation energy or thermal conductivity was compared.", "properties": {"density": {"bar": "met", "least_change_taken_as_resolved": "12%"}, "Young's modulus": {"bar": "missed, with an error in a change of 21% (23% among films), against a bar of 11% and 64% for predicting no change", "least_change_taken_as_resolved": "26%"}, "refractive index": {"bar": "missed, with an error in a change of 4.1% among films, against a bar of 3.5% and 19% for predicting no change", "least_change_taken_as_resolved": "7%"}, "dielectric constant κ": {"bar": "missed, with an error in a change of 37% (45% among films), against a bar of 15% and 90% for predicting no change", "least_change_taken_as_resolved": "57%"}, "Tauc gap": {"bar": "missed, with an error in a change of 23%, against a bar of 9% and 39% for predicting no change", "least_change_taken_as_resolved": "26%"}, "mean bond length": {"bar": "missed, with an error in a change of 2.7% among films, against a bar of 2% and 22% for predicting no change", "least_change_taken_as_resolved": "4%"}, "mean coordination number": {"bar": "missed, with an error in a change of 13% (15% among films), against a bar of 10% and 69% for predicting no change", "least_change_taken_as_resolved": "17%"}}}, "density_g_per_cm3": {"mean": 2.586, "standard_error": 0.053, "cells": 6}, "youngs_modulus_gpa": {"mean": 40.33, "standard_error": 5.428, "cells": 4}, "refractive_index": {"mean": 1.531, "standard_error": 0.008, "cells": 4}, "static_dielectric_constant": {"mean": 4.467, "standard_error": 0.046, "cells": 4}, "tauc_gap_ev": {"mean": 5.936, "standard_error": 0.148, "cells": 4}, "mean_coordination": {"mean": 3.615, "standard_error": 0.024, "cells": 6}, "mean_bond_length_angstrom": {"mean": 1.521, "standard_error": 0.004, "cells": 6}, "formation_energy_ev_per_atom": {"mean": -2.251, "standard_error": 0.005, "cells": 6}, "reuss_lower_bound_on_youngs_modulus_gpa": 27.195, "neighbours": {"B": {"O": {"number": 3.179, "median_distance_angstrom": 1.379}}, "Ge": {"O": {"number": 4.286, "median_distance_angstrom": 1.757}}, "O": {"B": {"number": 0.951, "median_distance_angstrom": 1.379}, "Ge": {"number": 0.537, "median_distance_angstrom": 1.757}, "P": {"number": 0.481, "median_distance_angstrom": 1.537}}, "P": {"O": {"number": 4.0, "median_distance_angstrom": 1.537}}}, "spectrum": {"note": "Near and below the gap it includes the defect states that so fast a quench leaves.", "photon_energy_ev": [4.9, 5.4, 5.9, 6.4, 6.9, 7.4, 7.9, 8.4, 8.9], "epsilon_2": [0.004, 0.004, 0.007, 0.03, 0.149, 0.301, 0.509, 0.692, 0.824]}, "notes_on_the_results": {"remarks": ["Cell 2 gave no elastic constants. They came out unstable, which this method's noise can cause.", "Cell 5 gave no elastic constants. They came out unstable, which this method's noise can cause.", "HSE06's highest filled and lowest empty levels at Γ, which may be a defect's, lie 5.96, 5.75, 5.73, 4.86 eV apart in the cells. It puts the six levels on each side of the gap 1.35 eV further apart, on average, than r²SCAN does.", "Tauc's line is fitted to the cells' mean r²SCAN spectrum of independent electrons, raised by that much, where α is 30,000 to 200,000 cm⁻¹. α first reaches 10,000 cm⁻¹ at 6.60 eV and 100,000 cm⁻¹ at 7.75 eV.", "The cells' own indices are 1.525, 1.548, 1.538, 1.512, and those cells' mean density is 2.601 g/cm³."]}, "run_times": ["melt and quench on the learned potential PET-MAD-S 1.6 (with VASP's single points, to correct its pressure), 6 runs (97 to 102 atoms): 5,981 to 10,364 s each on 4 vCPUs (AMD EPYC).", "r²SCAN+rVV10 relaxation in VASP, 6 runs (97 to 102 atoms): 617 to 793 s each on 16 vCPUs (AMD EPYC, Intel Xeon).", "r²SCAN response to a field in VASP, 4 runs (99 to 102 atoms): 956 to 2,365 s each on 16 vCPUs (AMD EPYC, Intel Xeon).", "r²SCAN response to a field in VASP (again, by damped steps, as the Born charges had missed their sum rule), 2 runs (99 to 102 atoms): 1,009 to 2,531 s each on 16 vCPUs (AMD EPYC, Intel Xeon).", "r²SCAN+rVV10 force constants in VASP, 4 runs (99 to 102 atoms): 954 to 1,772 s each on 16 vCPUs (AMD EPYC, Intel Xeon).", "r²SCAN+rVV10 elastic constants in VASP, 4 runs (97 to 102 atoms): 1,712 to 2,272 s each on 16 vCPUs (AMD EPYC).", "HSE06 levels in VASP, 4 runs (99 to 102 atoms): 181 to 238 s each on 16 vCPUs (AMD EPYC).", "r²SCAN optical spectrum in VASP, 4 runs (99 to 102 atoms): 551 to 906 s each on 16 vCPUs (AMD EPYC, Intel Xeon).", "r²SCAN+rVV10 elastic constants in VASP, with no result, 2 runs: 1,941 to 3,037 s each on 16 vCPUs (AMD EPYC)."]}